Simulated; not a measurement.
{"formula": "Y2MnGe2", "space_group": "C2/m", "property": "orbital make-up of the electronic states", "method": {"name": "r²SCAN, with Löwdin's projections of the states", "program": "our DFT code", "known_error": "In our tests on 61 crystals, our DFT code and VASP agreed within 0.05 eV on a centre and 1 point on a share nine times in ten, but another choice of orbitals often changes a share by 10 to 60% of itself, and typically moves a centre by 0.1 eV, or by 0.3 for an early metal's d and 0.7 for a metal's p."}, "notes": ["Our DFT code projects the states on free atoms' orbitals, made orthogonal by Löwdin's method, and our own script averages over energy, so counts and shares are approximate.", "A shell's centre is the mean energy of the middle 80% of its filled states, over all its element's atoms, and its marks are the means around their 10% and 90% points. Its count includes its share of the bonds, so a formally empty shell has one too.", "Energies are from the Fermi level, and states are counted down to −12 eV, or −17 for Y 4d, Ge 4s and Ge 4p. A shell may have gaps between its marks, so its centre is a mean and needn't be a level. Weight in a distant band can pull a mark far out, and the centre too.", "Densities of states are of both spins, and are converged to about 5%, except beside narrow peaks and in dips. Those at the Fermi level are averaged over about 0.1 eV, so beside a steep edge they take in its tail.", "The rest of the states lies in shells that aren't named, such as most elements' outer s, or in no orbital, as between the atoms. Most metals' empty p shells aren't projected on, so their neighbours' counts and shares take in part of that weight.", "The d shell of Y is wide enough to take in part of the neighbours' states, so its weight in the filled states and at the Fermi level can be too high.", "The remaining notes are on the crystal's structure and ground state.", "r²SCAN can give a metal moments that are too large, or that the real one lacks, and can choose the wrong order."], "structure": {"cell": {"a": 10.973, "b": 4.257, "c": 10.195, "beta": 117.63}, "sites": [["Y", "4i", 0.0054, 0, 0.1762], ["Y", "4i", 0.1852, 0, 0.6058], ["Mn", "4i", 0.2777, 0, 0.1342], ["Ge", "4i", 0.3577, 0, 0.9309], ["Ge", "4i", 0.4824, 0, 0.6171]], "relaxed_in": "r²SCAN", "starting_structure": "a calculated one from the Open Quantum Materials Database"}, "values": {"filled_shells": {"Y 4d": {"electrons_per_atom": 2.1, "centre_eV": -2.25, "lower_mark_eV": -7.1, "upper_mark_eV": -0.5}, "Mn 3d": {"electrons_per_atom": 5.6, "centre_eV": -3.16, "lower_mark_eV": -4.3, "upper_mark_eV": -1.2}, "Ge 4s": {"electrons_per_atom": 1.4, "centre_eV": -8.99, "lower_mark_eV": -10.3, "upper_mark_eV": -5.7}, "Ge 4p": {"electrons_per_atom": 3.2, "centre_eV": -2.85, "lower_mark_eV": -5.2, "upper_mark_eV": -1.2}}, "states_at_the_fermi_level_per_eV_per_atom": 0.15, "mean_states_per_eV_per_atom_in_ranges_from_the_fermi_level": {"−1.5 to 0 eV": 0.49, "−0.3 to 0 eV": 0.24, "0 to 0.3 eV": 0.48, "0 to 1.5 eV": 0.66}, "shares_at_the_fermi_level_percent": {"Y 4d": 55, "Mn 3d": 18, "Ge 4p": 18, "Ge 4s": 2, "the rest": 7}, "states_at_the_fermi_level_per_eV_per_atom_of_its_element": {"Y 4d": 0.2, "Mn 3d": 0.13, "Ge 4s": 0.006, "Ge 4p": 0.066}}, "ground_state": {"method": "r²SCAN", "program": "our DFT code", "energy_above_hull_meV_per_atom": 0, "magnetic_order": "antiferromagnetic"}, "notes_on_the_results": {"notes": ["Within 1.5 eV of the Fermi level the density of states, per eV and atom and averaged over about 0.1 eV, is highest (0.90) at +1.30 eV. Within 1.5 eV of the Fermi level it is lowest (0.14) at −0.05 eV."]}, "run_times": {"this_property": ["Our DFT code, r²SCAN single point with density of states (10 atoms, 9×9×9 k-mesh, 17×17×17 k-mesh for the density of states, spin-polarised): 8.3 min on 16 vCPUs (AMD EPYC)."]}}